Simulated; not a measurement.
{"formula": "Ba2LaAlSe5", "space_group": "Cmc2_1", "property": "orbital make-up of the electronic states", "method": {"name": "r²SCAN+rVV10, with Löwdin's projections of the states", "program": "our DFT code", "known_error": "In our tests on 61 crystals, our DFT code and VASP agreed within 0.05 eV on a centre and 1 point on a share nine times in ten, but another choice of orbitals often changes a share by 10 to 60% of itself, and typically moves a centre by 0.1 eV, or by 0.3 for an early metal's d and 0.7 for a metal's p."}, "notes": ["Our DFT code projects the states on free atoms' orbitals, made orthogonal by Löwdin's method, and our own script averages over energy, so counts and shares are approximate.", "A shell's centre is the mean energy of the middle 80% of its filled states, over all its element's atoms, and its marks are the means around their 10% and 90% points. Its count includes its share of the bonds, so a formally empty shell has one too.", "Energies are from the valence-band top, and states are counted down to −12 eV, or −17 for Ba 5p, La 5d, Al 3p and Se 4p. A shell may have gaps between its marks, so its centre is a mean and needn't be a level. Weight in a distant band can pull a mark far out, and the centre too.", "The shares of the highest filled and the lowest empty state are means over any states that are degenerate with them. Those within 0.3 eV can differ, since a flatter band nearby can outweigh that state.", "The rest of the states lies in shells that aren't named, such as most elements' outer s, or in no orbital, as between the atoms. Most metals' empty p shells aren't projected on, so their neighbours' counts and shares take in part of that weight.", "The empty d shell of Ba is projected on for the shares, and not for the counts.", "The d shells of Ba and La are wide enough to take in part of the neighbours' states, so their weight in the filled states can be too high.", "The f shell of La is empty in the free atom, so its count is mixed in from other states, and its weight in the filled states depends much on the projection.", "These states are calculated without spin–orbit coupling, which would split Ba 5p and Se 4p.", "The remaining notes are on the crystal's structure and ground state.", "The gap in r²SCAN+rVV10 is typically 20 to 30% too narrow, by our tests."], "structure": {"cell": {"a": 4.285, "b": 18.887, "c": 13.505}, "sites": [["Ba", "4a", 0, 0.117, 0], ["Ba", "4a", 0, 0.1254, 0.3498], ["La", "4a", 0, 0.1996, 0.654], ["Al", "4a", 0, 0.4462, 0.2682], ["Se", "4a", 0, 0.0327, 0.6739], ["Se", "4a", 0, 0.2972, 0.0055], ["Se", "4a", 0, 0.3218, 0.3133], ["Se", "4a", 0, 0.3515, 0.6737], ["Se", "4a", 0, 0.4953, 0.9201]], "relaxed_in": "r²SCAN+rVV10", "starting_structure": "a calculated one from the Alexandria database"}, "values": {"filled_shells": {"Ba 5p": {"electrons_per_atom": 6.0, "centre_eV": -12.05, "lower_mark_eV": -12.7, "upper_mark_eV": -11.0}, "La 5d": {"electrons_per_atom": 1.8, "centre_eV": null, "lower_mark_eV": null, "upper_mark_eV": -0.8}, "La 4f": {"electrons_per_atom": 0.2, "centre_eV": -0.84, "lower_mark_eV": -3.3, "upper_mark_eV": -0.3}, "Al 3p": {"electrons_per_atom": 1.7, "centre_eV": null, "lower_mark_eV": null, "upper_mark_eV": -1.9}, "Se 4p": {"electrons_per_atom": 5.0, "centre_eV": -1.44, "lower_mark_eV": -3.3, "upper_mark_eV": -0.5}}, "shares_within_0.3_eV_of_the_valence_band_top_percent": {"Se 4p": 90, "Ba 5d": 3, "La 4f": 2, "La 5d": 2, "the rest": 3}, "shares_within_0.3_eV_of_the_conduction_band_bottom_percent": {"La 5d": 23, "Ba 5d": 21, "Al 3p": 18, "Se 4p": 10, "La 4f": 2, "the rest": 26}, "shares_of_the_highest_filled_state_percent": {"Se 4p": 90, "La 4f": 4, "La 5d": 2, "Ba 5d": 2, "the rest": 2}, "shares_of_the_lowest_empty_state_percent": {"Ba 5d": 39, "La 5d": 34, "Al 3p": 9, "Se 4p": 6, "the rest": 11}}, "ground_state": {"method": "r²SCAN+rVV10", "program": "our DFT code", "energy_above_hull_meV_per_atom": 26, "magnetic_order": "none"}, "notes_on_the_results": {"notes": ["Part of La 5d lies far down, among the s bands, which pull its lower mark down to −10.9 eV, and can pull its centre too, which comes out at −2.54 eV, so neither is given as a value.", "Part of Al 3p lies far down, among the s bands, which pull its lower mark down to −12.5 eV, and can pull its centre too, which comes out at −5.50 eV, so neither is given as a value.", "The highest energy at which Ba 5p holds most of the states is −11.81 eV, with no empty range between that and the next filled states."]}, "run_times": {"this_property": ["Our DFT code, r²SCAN+rVV10 single point with density of states, 2 runs (18 atoms, 108 k-points, 676-point k-mesh for the density of states): 2.4 to 3.0 min each on 16 vCPUs (AMD EPYC).", "Of these, the runs added for the analysis of the shells (methods run: r²SCAN+rVV10) used 38 vCPU-minutes.", "Of these, the runs added for the analysis of the band edges (methods run: r²SCAN+rVV10) used 47 vCPU-minutes.", "A calculation may also rest on runs that weren't added for it."]}}